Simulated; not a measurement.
{"formula": "BaPb2As2", "space_group": "R-3m", "property": "relaxed structure and formation energy", "method": {"name": "r²SCAN+rVV10", "program": "dft", "known_error": "On layered crystals in our tests, it missed measured formation enthalpies by 0.08 eV per atom and volumes by 1.9% on average. Its competing phases and elements may have used any of our builds. Put on one zero, their energies agreed within 0.13 meV per atom in nine of ten, but about one magnetic run in fifty ended in another state."}, "notes": ["A learned potential took the relaxation's first steps, and DFT finished it. No distortion of lower symmetry was looked for, except any that an order of spins or orbitals brings, so the crystal may be unstable against one.", "The values with spin–orbit coupling rest on a further run, with no atom moved. All the others leave it out. In our tests on four compounds of Pb, formation energies lay 0.12 eV per atom below measured enthalpies on average without the coupling, and 0.03 below with it.", "The hull is built from a list of measured and predicted phases of these elements, in the same method. Most of those were relaxed by a learned potential and then loosely by DFT, which in a few left the potential's cell as it was.", "Without spin–orbit coupling, which lowers free atoms of Tl, Pb, Bi and Po, the cohesive energy is too high.", "The formation energy is relative to bcc Ba, fcc Pb and grey As.", "Our list of phases has no other structure of this formula, so none was compared.", "Its two gaps alone don't show whether spin–orbit coupling has inverted the bands."], "caution": "Some of these results are doubtful; see the notes after them.", "structure": {"cell": {"a": 4.374, "c": 28.648}, "sites": [["Ba", "3a", 0, 0, 0], ["Pb", "6c", 0, 0, 0.2124], ["As", "6c", 0, 0, 0.4057]], "relaxed_in": "r²SCAN+rVV10", "before_relaxation": {"source": "a calculated one, made by putting other elements into a structure from the Materials Project or the Crystallography Open Database and relaxing it with the learned potential PET-OMat", "space_group": "R-3m", "cell": {"a": 4.447, "c": 29.717}, "sites": [["Ba", "3a", 0, 0, 0], ["Pb", "6c", 0, 0, 0.2155], ["As", "6c", 0, 0, 0.4038]]}}, "values": {"formation_energy_eV_per_atom": -0.701, "energy_above_hull_meV_per_atom": 0, "cohesive_energy_eV_per_atom": 3.61, "band_gap_eV": 0.0, "states_at_fermi_level_per_eV_per_atom": 0.004, "unenhanced_sommerfeld_coefficient_mJ_per_K2_per_mol_of_atoms": 0.008, "density_g_per_cm3": 7.36, "volume_Å3_per_atom": 31.64, "magnetic_order": "none", "formation_energy_with_spin_orbit_eV_per_atom": -0.662, "band_gap_with_spin_orbit_eV": 0.14, "dimensions_of_bonding": 2, "is_polar": false, "nearest_neighbours_Å": {"Pb–As": 2.88, "Ba–As": 3.27}, "neighbours": {"Ba": "6 As at 3.27 Å [BaAs₆ octahedron, angles 84 to 96°]", "Pb": "3 As at 2.88 Å and 3 Pb at 3.64 Å", "As": "3 Pb at 2.88 Å and 3 Ba at 3.27 Å"}, "lowest_mixture_of_other_formulas": [{"formula": "BaPb8As6", "space_group": "R-3", "share_of_atoms": 0.429, "formation_energy_eV_per_atom": -0.287, "structure_is_from": "Alexandria"}, {"formula": "Ba3As4", "space_group": "Fdd2", "share_of_atoms": 0.4, "formation_energy_eV_per_atom": -1.213, "structure_is_by_analogy": true}, {"formula": "Pb", "share_of_atoms": 0.171}], "energy_above_that_mixture_meV_per_atom": -93}, "notes_on_the_results": {"notes": ["The states at the Fermi level are averaged over about 0.1 eV. The mesh of k-points doesn't resolve so few, so they and the Sommerfeld coefficient are only rough.", "Through its 6 As, Ba shares edges with 6 Ba and 6 Pb, and corners with 6 Pb. Through its 3 As, Pb shares edges with 3 Ba, and corners with 3 Ba and 6 Pb (Pb–As–Pb 99°).", "The strongest bonds, judged by their lengths, form layers, and the shortest contact between those is Pb–Pb at 3.64 Å.", "The relaxed crystal is itself among the listed phases, one from Alexandria.", "No moments survive from a start with parallel spins.", "Any gap is under 0.05 eV, as the valence and conduction bands touch or nearly do. They are at most 0.03 eV apart.", "Its bands, in r²SCAN+rVV10, touch or overlap only slightly, and that functional can close a real gap."]}, "run_times": {"relaxation_and_ground_state": ["r²SCAN+rVV10 single point, 3 runs (5 atoms): from 5 s (256 k-points, light settings) to 11 s (256 k-points, spin-polarised, light settings) on 4 vCPUs, summing to 27 s.", "r²SCAN+rVV10 relaxation, 2 runs (5 atoms): 19 s (722 k-points, 4 steps) and 22 s (338 k-points, 7 steps) on 4 vCPUs (Intel Xeon 6975P-C).", "r²SCAN+rVV10 single point with band energies, 2 runs (5 atoms, 392 k-points): 12 s (bands at 3 k-points) and 20 s (bands at 156 k-points) on 4 vCPUs (Intel Xeon).", "r²SCAN+rVV10 single point with band energies (5 atoms, 392 k-points, bands at 582 k-points): 8 s on 16 vCPUs (AMD EPYC).", "r²SCAN+rVV10 single point with density of states (5 atoms, 121 k-points, 968-point k-mesh for the density of states): 15 s on 4 vCPUs (Intel Xeon 6975P-C).", "r²SCAN+rVV10+SOC single point with density of states (5 atoms, 121 k-points, 968-point k-mesh for the density of states): 78 s on 4 vCPUs (AMD EPYC 9R45).", "r²SCAN+rVV10+SOC single point with band energies (5 atoms, 121 k-points, bands at 9 k-points): 20 s on 4 vCPUs (Intel Xeon Platinum 8259CL).", "r²SCAN+rVV10+SOC single point with band energies (5 atoms, 121 k-points, with a search for the band edges over many further k-points): 4 s on one H100 GPU.", "Together these used 16 vCPU-minutes and 4 s of an H100."]}}